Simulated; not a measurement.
{"formula": "Zr2Co2In", "space_group": "Cmmm", "property": "relaxed structure and formation energy", "method": {"name": "r²SCAN", "program": "dft", "known_error": "On magnetic metals in our tests, it missed measured formation enthalpies by 0.08 eV per atom and volumes by 2% on average. Its competing phases and elements may have used any of our builds. Put on one zero, their energies agreed within 0.13 meV per atom in nine of ten, but about one magnetic run in fifty ended in another state."}, "notes": ["The hull is built from a list of measured and predicted phases of these elements, in the same method. Most of those were relaxed by a learned potential and then loosely by DFT, which in a few left the potential's cell as it was.", "In our tests the cohesive energies of 22 transition metals missed by 0.4 eV per atom on average, and a compound carries its elements' errors in proportion.", "The states at the Fermi level are averaged over about 0.1 eV.", "The formation energy is relative to ω-Zr (lower in r²SCAN than its usual form), ferromagnetic fcc Co (lower in r²SCAN than its usual form) and tetragonal In.", "r²SCAN puts the magnetic metals Cr, Fe and Co too low in energy beside many of their compounds, so one that has been made can seem unstable, most of all where that element is among its competing phases. In our tests, the formation energies of CoSb, Co₂P, Zr₂Co, HfCo₂, FeGe, FeSi and Cr₃Si lay about 0.1 to 0.2 eV per atom above measured ones, but those of Pt's alloys with Cr or Fe (CrPt₃, FePt, FePt₃ and Fe₃Pt) lay about as far below.", "A non-collinear magnetic order, of which none was calculated, may be lower.", "r²SCAN can give a metal moments that are too large, or that the real one lacks, and can choose the wrong order."], "caution": "Some of these results are doubtful; see the notes after them.", "structure": {"cell": {"a": 3.892, "b": 13.665, "c": 3.332}, "sites": [["Zr", "4i", 0, 0.1412, 0], ["Co", "4j", 0, 0.3017, 0.5], ["In", "2c", 0.5, 0, 0.5]], "relaxed_in": "r²SCAN", "before_relaxation": {"source": "a calculated one from the Alexandria database", "space_group": "Cmmm", "cell": {"a": 3.647, "b": 14.051, "c": 3.449}, "sites": [["Zr", "4i", 0, 0.1411, 0], ["Co", "4j", 0, 0.3062, 0.5], ["In", "2c", 0.5, 0, 0.5]]}}, "values": {"formation_energy_eV_per_atom": -0.321, "energy_above_hull_meV_per_atom": 27, "cohesive_energy_eV_per_atom": 4.97, "band_gap_eV": 0.0, "states_at_fermi_level_per_eV_per_atom": 0.51, "unenhanced_sommerfeld_coefficient_mJ_per_K2_per_mol_of_atoms": 1.21, "density_g_per_cm3": 7.78, "volume_Å3_per_atom": 17.72, "magnetic_order": "antiferromagnetic", "kind_of_order_is_decided_in_this_method": true, "net_moment_μB_per_formula_unit": 0.0, "dimensions_of_bonding": 3, "is_polar": false, "nearest_neighbours_Å": {"Co–Co": 2.41, "Zr–Co": 2.68, "Co–In": 2.71}, "neighbours": {"Zr": "6 Co (4 at 2.68 and 2 at 2.75 Å), 4 In at 3.21 Å and 2 Zr at 3.33 Å", "Co": "2 Co at 2.41 Å (108° apart), 6 Zr (4 at 2.68 and 2 at 2.75 Å) and 1 In at 2.71 Å", "In": "2 Co at 2.71 Å (180° apart), 8 Zr at 3.21 Å and 2 In at 3.33 Å [distorted cuboctahedron]"}, "lowest_mixture_of_other_formulas": [{"formula": "ZrCo", "space_group": "Pm-3m", "share_of_atoms": 0.343, "formation_energy_eV_per_atom": -0.318, "structure_is_from": "the Materials Project"}, {"formula": "Co2ZrIn", "space_group": "Fm-3m", "share_of_atoms": 0.343, "formation_energy_eV_per_atom": -0.304, "structure_is_from": "the Materials Project"}, {"formula": "Zr5Co2In4", "space_group": "Pbam", "share_of_atoms": 0.314, "formation_energy_eV_per_atom": -0.428, "structure_is_by_analogy": true}], "energy_above_that_mixture_meV_per_atom": 27}, "notes_on_the_results": {"notes": ["DFT reaches this structure both by itself and after a learned potential has taken the relaxation's first steps. No distortion of lower symmetry was looked for, except any that an order of spins or orbitals brings, so the crystal may be unstable against one.", "Another structure of this formula, one from the Materials Project in space group P4/mbm, lies 26 meV per atom below the crystal. That structure has a formation energy of −0.347 eV per atom and 17.4 Å³ per atom, and is listed with 10 atoms in its primitive cell. On its own mesh of k-points, that structure's gap is zero in r²SCAN. The Materials Project or the COD lists a sample in that space group.", "In its magnetic order, a distortion strains the crystal by up to 0.5% and shifts atoms by up to 0.03 Å, which is averaged out in the structure that is given."]}, "run_times": {"relaxation_and_ground_state": ["The learned potential PET-OMat, first guess at the structure, which DFT may not use (5 atoms): 11 s on 4 vCPUs (AMD EPYC).", "r²SCAN single point, 10 runs: from 8 s (5 atoms, 384 k-points, light settings) to 41 s (5 atoms, 1,280 k-points, spin-polarised) on 4 vCPUs, summing to 3.5 min.", "r²SCAN single point, 8 runs (spin-polarised): from 7 s (10 atoms, 192 k-points, light settings) to 23 s (10 atoms, 640 k-points) on 16 vCPUs (AMD EPYC), summing to 1.8 min.", "r²SCAN relaxation, 5 runs (spin-polarised): from 14 s (5 atoms, 432 k-points, 7 steps) to 37 s (10 atoms, 240 k-points, 7 steps) on 16 vCPUs, summing to 2.1 min.", "r²SCAN relaxation, 2 runs (5 atoms, 168 k-points, spin-polarised): 14 s (2 steps) and 26 s (7 steps) on 4 vCPUs (AMD EPYC).", "r²SCAN single point, 3 runs (spin-polarised, light settings): from 37 s (5 atoms, 384 k-points) to 3.3 min (10 atoms, 192 k-points) on 4 vCPUs, summing to 5.5 min.", "r²SCAN single point with band energies (10 atoms, 640 k-points, bands at 339 k-points, spin-polarised): 34 s on 16 vCPUs (AMD EPYC).", "Together these used 1.9 vCPU-hours."]}}